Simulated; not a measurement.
{"formula": "RbEu2F8", "space_group": "C2/m", "property": "Bader charges", "method": {"name": "r²SCAN, with Bader's analysis of the density", "program": "our DFT code", "known_error": "In our tests on over 100 crystals, our DFT code's and VASP's mean charges of an element differed by 0.01 e in the median, and by about 0.3 e at most, in perchlorates, where our DFT code's match a calculation with all the electrons."}, "notes": ["A Bader charge is not an oxidation state: in a salt it's usually smaller, and in an alloy it also counts how the atoms share the space.", "Our own script averages the atoms' charges, and gives any maximum of the density on a bond between two like atoms of a non-metal or metalloid to those atoms.", "Electrons between the atoms, as in an electride, count as an atom's unless the density has a maximum there.", "The remaining notes are on the crystal's structure and ground state.", "r²SCAN can make the volume of a compound of divalent Eu 5% too small. It also binds trivalent Eu too weakly, by about 0.6 eV for each Eu atom beyond its usual error, in our test against measurement.", "r²SCAN can choose the wrong magnetic order in a metal."], "caution": "The crystal's structure or ground state is in some doubt; see the notes after the results.", "values": {"mean_charges_e": {"Rb": 0.93, "Eu": 2.44, "F": -0.73}, "mean_basin_volumes_Å3": {"Rb": 24.1, "Eu": 13.5, "F": 14.3}}, "structure": {"cell": {"a": 6.965, "b": 10.933, "c": 4.371, "beta": 97.29}, "sites": [["Rb", "2a", 0, 0, 0], ["Eu", "4h", 0, 0.3263, 0.5], ["F", "4g", 0, 0.2732, 0], ["F", "4i", 0.4025, 0, 0.2413], ["F", "8j", 0.1895, 0.1473, 0.5642]], "relaxed_in": "r²SCAN", "starting_structure": "a guess, made by putting other elements into another crystal's structure, and relaxing or resizing it with learned potentials"}, "ground_state": {"method": "r²SCAN", "program": "our DFT code", "energy_above_hull_meV_per_atom": 1, "magnetic_order": "antiferromagnetic"}, "notes_on_the_results": {"notes": ["The remaining notes are on the crystal's structure and ground state.", "Its Eu has a moment of about 6 μB, which marks it as trivalent, or nearly so. The real trivalent ion has no moment in its ground state, since its orbital moment, which is left out here, cancels its spin. r²SCAN also puts its one empty majority-spin 4f level at or just above the Fermi level, which closes any real gap or makes it far too narrow.", "Against the structure on which the magnetic orders were first compared, the lowest one's relaxation strains the crystal by up to 1.1%.", "The ground state's Fermi level lies about 0.1 eV below a gap of about 0.5 eV, with 2 holes between them for every 22 atoms. r²SCAN puts europium's filled 4f states too high, which often closes a gap. In that functional the crystal's electrons nearly fill whole bands, so the real one may well be a semiconductor."]}, "run_times": {"this_property": ["Our DFT code, r²SCAN single point with Bader charges (22 atoms, 324 k-points, spin-polarised): 56 s on 16 vCPUs (AMD EPYC)."]}}